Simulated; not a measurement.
{"series": "On surfaces of GaF₃, a metal atom takes 3 hfac in exchange for the surface's halide", "what_changes": "the face or the site", "about": "These values are gathered from the members' own records, and the series may have further members that aren't given here. A pair of members is compared in the methods that have both. The methods disagree on it if two put it in opposite orders, each by more than any stated margin, and it's otherwise too close to tell if one is within that margin. Signs are counted likewise. A percentage is null where the mean size is within the margin. Agreement between methods doesn't show that they're right.", "quantities": [{"quantity": "the energy to take up the last ligand from its acid, in eV", "methods_and_checks": ["A model of a step in thermal atomic layer etching. Materials and reagents are varied systematically, so this pair needn't be a known or workable etch. Each value is the energy of its equation's right side less the left, so a large positive one is a very unfavourable step. What isn't in square brackets is a gas. Each gas is the one written molecule, though some would condense or form dimers, as those of Al and Ga do strongly. Plane-wave PAW DFT, with no zero-point terms. Learned potentials proposed the structures, r²SCAN+rVV10 converged them, and any other method is a single point on those. RPBE has no dispersion term, so can put a state that dispersion binds, as it does a large adsorbed molecule, far too high. This sort missed our check against the temperatures at which chlorosilanes and TiCl₄ begin to etch fluoride powders, which tests only an order. Over 17 cases, the energy of an atom's whole removal from one flat face in r²SCAN+rVV10 put 28 of 38 like pairs (74%) in the measured order, where the mark was 75% and chance gives 50%. Those cases rest on seven slabs, and no other ligand or sort of surface was tested. With two or more ligands on the atom, one search alone can miss a far lower form. "], "members": [{"member": "GaF₃(01-12) at its fivefold site", "note": "[Ga with 2 hfac] + Hhfac → [Ga with 3 hfac] + HF. hfac is hexafluoroacetylacetonate. By a learned potential, the surface with 3 hfac on its Ga atom and 3 F fewer is metastable by about 2.7 eV. Its own record lists a doubt.", "r²SCAN+rVV10": 0.67, "HSE06-D3(BJ)": 0.86, "rev-vdW-DF2": 0.78, "RPBE": 1.49, "ωB97M-V": 0.69}, {"member": "GaF₃(01-12) at its sixfold site", "note": "[Ga with 2 hfac] + Hhfac → [Ga with 3 hfac] + HF. With 3 hfac, the Ga atom has moved 2.1 Å from its site, and is already partly removed. hfac is hexafluoroacetylacetonate. By a learned potential, the surface with 3 hfac on its Ga atom and 3 F fewer is metastable by about 1.4 eV. Its own record lists a doubt.", "r²SCAN+rVV10": 1.02, "HSE06-D3(BJ)": 0.98, "rev-vdW-DF2": 1.09, "ωB97M-V": 0.86}, {"member": "GaF₃(01-12) with one added GaF₃ unit", "note": "[Ga with 2 hfac] + Hhfac → [Ga with 3 hfac] + HF. With 2 hfac, the Ga atom has moved 2.2 Å from its site. With 3 hfac, the Ga atom has moved 3.3 Å from its site, and is already partly removed. hfac is hexafluoroacetylacetonate. By a learned potential, the surface with 3 hfac on its Ga atom and 3 F fewer is metastable by about 0.4 eV.", "r²SCAN+rVV10": 0.05, "HSE06-D3(BJ)": 0.52, "rev-vdW-DF2": 0.42, "RPBE": 2.11, "ωB97M-V": 0.05}, {"member": "amorphous GaF₃", "note": "[Ga with 2 hfac] + Hhfac → [Ga with 3 hfac] + HF. hfac is hexafluoroacetylacetonate. By a learned potential, the surface with 3 hfac on its Ga atom and 3 F fewer is metastable by about 1.3 eV. Its own record lists a doubt.", "r²SCAN+rVV10": 0.54, "HSE06-D3(BJ)": 1.07, "rev-vdW-DF2": 0.79, "RPBE": 2.85, "ωB97M-V": 0.46}]}, {"quantity": "the energy for the atom to leave with its ligands, in eV", "methods_and_checks": ["A model of a step in thermal atomic layer etching. Materials and reagents are varied systematically, so this pair needn't be a known or workable etch. Each value is the energy of its equation's right side less the left, so a large positive one is a very unfavourable step. What isn't in square brackets is a gas. Each gas is the one written molecule, though some would condense or form dimers, as those of Al and Ga do strongly. Plane-wave PAW DFT, with no zero-point terms. Learned potentials proposed the structures, r²SCAN+rVV10 converged them, and any other method is a single point on those. RPBE has no dispersion term, so can put a state that dispersion binds, as it does a large adsorbed molecule, far too high. This sort missed our check against the temperatures at which chlorosilanes and TiCl₄ begin to etch fluoride powders, which tests only an order. Over 17 cases, the energy of an atom's whole removal from one flat face in r²SCAN+rVV10 put 28 of 38 like pairs (74%) in the measured order, where the mark was 75% and chance gives 50%. Those cases rest on seven slabs, and no other ligand or sort of surface was tested. With two or more ligands on the atom, one search alone can miss a far lower form. "], "members": [{"member": "GaF₃(01-12) at its fivefold site", "note": "[Ga with 3 hfac] → [vacancy] + Ga(hfac)₃. By a learned potential, the surface with 3 hfac on its Ga atom and 3 F fewer is metastable by about 2.7 eV. In r²SCAN+rVV10 the vacancy can heal by 1.1 eV. Its own record lists a doubt.", "r²SCAN+rVV10": 2.9, "HSE06-D3(BJ)": 1.75, "rev-vdW-DF2": 1.49, "ωB97M-V": 2.76}, {"member": "GaF₃(01-12) at its sixfold site", "note": "[Ga with 3 hfac] → [vacancy] + Ga(hfac)₃. With 3 hfac, the Ga atom has moved 2.1 Å from its site, and is already partly removed. By a learned potential, the surface with 3 hfac on its Ga atom and 3 F fewer is metastable by about 1.4 eV. In r²SCAN+rVV10 the vacancy can heal by 1.0 eV. Its own record lists a doubt.", "r²SCAN+rVV10": 3.11, "HSE06-D3(BJ)": 2.0, "rev-vdW-DF2": 1.64, "ωB97M-V": 2.92}, {"member": "GaF₃(01-12) with one added GaF₃ unit", "note": "[Ga with 3 hfac] → [vacancy] + Ga(hfac)₃. With 3 hfac, the Ga atom has moved 3.3 Å from its site, and is already partly removed. By a learned potential, the surface with 3 hfac on its Ga atom and 3 F fewer is metastable by about 0.4 eV.", "r²SCAN+rVV10": 2.65, "HSE06-D3(BJ)": 1.65, "rev-vdW-DF2": 1.56, "RPBE": -1.75, "ωB97M-V": 2.47}, {"member": "amorphous GaF₃", "note": "[Ga with 3 hfac] → [vacancy] + Ga(hfac)₃. By a learned potential, the surface with 3 hfac on its Ga atom and 3 F fewer is metastable by about 1.3 eV. In r²SCAN+rVV10 the vacancy can heal by 0.1 eV. Its own record lists a doubt.", "r²SCAN+rVV10": 1.77, "HSE06-D3(BJ)": 0.74, "rev-vdW-DF2": 0.76, "RPBE": -3.05, "ωB97M-V": 1.72}]}, {"quantity": "the energy of the whole removal from this site, in eV", "methods_and_checks": ["A model of a step in thermal atomic layer etching. Materials and reagents are varied systematically, so this pair needn't be a known or workable etch. Each value is the energy of its equation's right side less the left, so a large positive one is a very unfavourable step. What isn't in square brackets is a gas. Each gas is the one written molecule, though some would condense or form dimers, as those of Al and Ga do strongly. Plane-wave PAW DFT, with no zero-point terms. Learned potentials proposed the structures, r²SCAN+rVV10 converged them, and any other method is a single point on those. RPBE has no dispersion term, so can put a state that dispersion binds, as it does a large adsorbed molecule, far too high. This sort missed our check against the temperatures at which chlorosilanes and TiCl₄ begin to etch fluoride powders, which tests only an order. Over 17 cases, the energy of an atom's whole removal from one flat face in r²SCAN+rVV10 put 28 of 38 like pairs (74%) in the measured order, where the mark was 75% and chance gives 50%. Those cases rest on seven slabs, and no other ligand or sort of surface was tested. With two or more ligands on the atom, one search alone can miss a far lower form. "], "members": [{"member": "GaF₃(01-12) at its fivefold site", "note": "[surface] + 3 Hhfac → [vacancy] + Ga(hfac)₃ + 3 HF. In r²SCAN+rVV10 the vacancy can heal by 1.1 eV. Its own record lists a doubt.", "r²SCAN+rVV10": 3.16, "HSE06-D3(BJ)": 2.81, "rev-vdW-DF2": 2.54, "RPBE": 1.91, "ωB97M-V": 2.95}, {"member": "GaF₃(01-12) at its sixfold site", "note": "[surface] + 3 Hhfac → [vacancy] + Ga(hfac)₃ + 3 HF. In r²SCAN+rVV10 the vacancy can heal by 1.0 eV. Its own record lists a doubt.", "r²SCAN+rVV10": 3.07, "HSE06-D3(BJ)": 2.68, "rev-vdW-DF2": 2.43, "RPBE": 1.69, "ωB97M-V": 2.79}, {"member": "GaF₃(01-12) with one added GaF₃ unit", "note": "[surface] + 3 Hhfac → [vacancy] + Ga(hfac)₃ + 3 HF.", "r²SCAN+rVV10": 1.4, "HSE06-D3(BJ)": 1.06, "rev-vdW-DF2": 0.96, "RPBE": 0.57, "ωB97M-V": 1.2}, {"member": "amorphous GaF₃", "note": "[surface] + 3 Hhfac → [vacancy] + Ga(hfac)₃ + 3 HF. In r²SCAN+rVV10 the vacancy can heal by 0.1 eV. Its own record lists a doubt.", "r²SCAN+rVV10": 1.5, "HSE06-D3(BJ)": 1.36, "rev-vdW-DF2": 1.26, "RPBE": 1.31, "ωB97M-V": 1.38}], "agreement": {"margin": 0.03, "all methods but RPBE": {"on_each_member's_sign": {"agree": 4, "disagree": 0}, "on_each_pair's_order": {"agree": 6, "disagree": 0}}, "all methods": {"on_each_member's_sign": {"agree": 4, "disagree": 0}, "on_each_pair's_order": {"agree": 6, "disagree": 0}}, "HSE06-D3(BJ) against r²SCAN+rVV10": {"on_each_member's_sign": {"agree": 4, "disagree": 0}, "on_each_pair's_order": {"agree": 6, "disagree": 0}, "mean_difference": -0.305, "mean_absolute_difference_as_percent_of_the_mean_size": 13.4, "mean_absolute_difference_in_changes_between_members_as_percent_of_their_mean_size": 11.1}, "rev-vdW-DF2 against r²SCAN+rVV10": {"on_each_member's_sign": {"agree": 4, "disagree": 0}, "on_each_pair's_order": {"agree": 6, "disagree": 0}, "mean_difference": -0.485, "mean_absolute_difference_as_percent_of_the_mean_size": 21.2, "mean_absolute_difference_in_changes_between_members_as_percent_of_their_mean_size": 20.1}, "ωB97M-V against r²SCAN+rVV10": {"on_each_member's_sign": {"agree": 4, "disagree": 0}, "on_each_pair's_order": {"agree": 6, "disagree": 0}, "mean_difference": -0.202, "mean_absolute_difference_as_percent_of_the_mean_size": 8.9, "mean_absolute_difference_in_changes_between_members_as_percent_of_their_mean_size": 7.2}, "RPBE against r²SCAN+rVV10": {"on_each_member's_sign": {"agree": 4, "disagree": 0}, "on_each_pair's_order": {"agree": 6, "disagree": 0}, "mean_difference": -0.912, "mean_absolute_difference_as_percent_of_the_mean_size": 40.0, "mean_absolute_difference_in_changes_between_members_as_percent_of_their_mean_size": 58.2}}}]}